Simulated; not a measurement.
{"formula": "V2Cr2Mn", "space_group": "Cmcm", "property": "relaxed structure and formation energy", "method": {"name": "r²SCAN", "program": "dft", "known_error": "On magnetic metals in our tests, it missed measured formation enthalpies by 0.08 eV per atom and volumes by 2% on average. Its competing phases and elements may have used any of our builds. Put on one zero, their energies agreed within 0.13 meV per atom in nine of ten, but about one magnetic run in fifty ended in another state."}, "notes": ["A learned potential took the relaxation's first steps, and DFT finished it. No distortion of lower symmetry was looked for, except any that an order of spins or orbitals brings, so the crystal may be unstable against one.", "The hull is built from a list of measured and predicted phases of these elements, in the same method. Most of those were relaxed by a learned potential and then loosely by DFT, which in a few left the potential's cell as it was.", "In our tests the cohesive energies of 22 transition metals missed by 0.4 eV per atom on average, and a compound carries its elements' errors in proportion.", "The states at the Fermi level are averaged over about 0.1 eV.", "A label such as V1 counts that element's sites, in the structure's order.", "The formation energy is relative to bcc V, antiferromagnetic bcc Cr and antiferromagnetic δ-Mn (lower in r²SCAN than its usual form).", "Our list of phases has no other structure of this formula, so none was compared.", "r²SCAN puts the magnetic metals Cr, Fe and Co too low in energy beside many of their compounds, so one that has been made can seem unstable, most of all where that element is among its competing phases. In our tests, the formation energies of CoSb, Co₂P, Zr₂Co, HfCo₂, FeGe, FeSi and Cr₃Si lay about 0.1 to 0.2 eV per atom above measured ones, but those of Pt's alloys with Cr or Fe (CrPt₃, FePt, FePt₃ and Fe₃Pt) lay about as far below.", "r²SCAN can give a metal moments that are too large, or that the real one lacks, and can choose the wrong order.", "r²SCAN's large moments on V made several metals' volumes over 5% too large in our tests."], "values": {"formation_energy_eV_per_atom": -0.073, "energy_above_hull_meV_per_atom": 24, "cohesive_energy_eV_per_atom": 3.98, "band_gap_eV": 0.0, "states_at_fermi_level_per_eV_per_atom": 0.5, "unenhanced_sommerfeld_coefficient_mJ_per_K2_per_mol_of_atoms": 1.18, "density_g_per_cm3": 6.7, "volume_Å3_per_atom": 12.93, "magnetic_order": "antiferromagnetic", "kind_of_order_is_decided_in_this_method": true, "net_moment_μB_per_formula_unit": 0.0, "dimensions_of_bonding": 3, "is_polar": false, "nearest_neighbours_Å": {"V–Cr": 2.54, "Cr–Cr": 2.55, "V–Mn": 2.55}, "neighbours": {"V1": "6 Cr at 2.55 Å, 2 Mn at 2.60 Å and 6 V (2 at 2.90, 2 at 2.96 and 2 at 2.97 Å)", "V2": "6 Cr (2 at 2.54, 2 at 2.57 and 2 at 2.98 Å), 4 Mn at 2.55 Å and 4 V (2 at 2.96 and 2 at 2.97 Å)", "Cr1": "6 Cr (4 at 2.55 and 2 at 2.96 Å), 4 V (2 at 2.57 and 2 at 2.98 Å) and 4 Mn (2 at 2.58 and 2 at 2.94 Å)", "Cr2": "8 V (2 at 2.54 and 6 at 2.55 Å), 2 Mn at 2.95 Å and 4 Cr (2 at 2.96 and 2 at 2.97 Å)", "Mn": "6 V (4 at 2.55 and 2 at 2.60 Å), 6 Cr (2 at 2.58, 2 at 2.94 and 2 at 2.95 Å) and 2 Mn at 2.96 Å"}, "lowest_mixture_of_other_formulas": [{"formula": "V2CrMn", "space_group": "Fm-3m", "share_of_atoms": 0.8, "formation_energy_eV_per_atom": -0.12, "structure_is_from": "the Materials Project"}, {"formula": "Cr", "share_of_atoms": 0.2}], "energy_above_that_mixture_meV_per_atom": 24}, "structure": {"cell": {"a": 2.963, "b": 20.966, "c": 4.162}, "sites": [["V", "4c", 0, 0.0482, 0.25], ["V", "4c", 0, 0.851, 0.25], ["Cr", "4c", 0, 0.2507, 0.25], ["Cr", "4c", 0, 0.4493, 0.25], ["Mn", "4c", 0, 0.6502, 0.25]], "relaxed_in": "r²SCAN", "before_relaxation": {"source": "a calculated one from the Alexandria database", "space_group": "Cmcm", "cell": {"a": 2.876, "b": 20.545, "c": 4.069}, "sites": [["V", "4c", 0, 0.0502, 0.25], ["V", "4c", 0, 0.8499, 0.25], ["Cr", "4c", 0, 0.2484, 0.25], ["Cr", "4c", 0, 0.4485, 0.25], ["Mn", "4c", 0, 0.6531, 0.25]]}}, "run_times": {"relaxation_and_ground_state": ["The learned potential PET-OMat, first guess at the structure, which DFT may not use (10 atoms): 12 s on 4 vCPUs (AMD EPYC).", "r²SCAN single point, 3 runs (10 atoms, spin-polarised): from 72 s (100 k-points) to 1.8 min (336 k-points, light settings) on 4 vCPUs (AMD EPYC), summing to 4.5 min.", "r²SCAN relaxation, 6 runs (spin-polarised): from 28 s (10 atoms, 405 k-points, 7 steps) to 50 s (10 atoms, 800 k-points, 5 steps) on 16 vCPUs, summing to 3.7 min.", "r²SCAN single point, 79 runs (10 atoms, light settings): from 14 s (384 k-points) to 87 s (336 k-points, spin-polarised) on 4 vCPUs (AMD EPYC), summing to 64 min.", "r²SCAN single point, 13 runs (spin-polarised): from 13 s (20 atoms, 192 k-points, light settings) to 63 s (20 atoms, 400 k-points) on 16 vCPUs (AMD EPYC), summing to 5.0 min.", "r²SCAN single point with band energies (20 atoms, 400 k-points, bands at 176 k-points, spin-polarised): 62 s on 16 vCPUs (AMD EPYC).", "Together these used 7.2 vCPU-hours."]}}